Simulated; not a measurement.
{"formula": "AgCuAl2S4", "space_group": "I-42m", "property": "quasiparticle band gap", "method": {"name": "G₀W₀ from r²SCAN with the DFT code's correction for the incomplete basis, without phonons or spin–orbit coupling, but for the values that name the coupling", "program": "The DFT code, with the basis correction from", "known_error": "In our tests on 40 compounds of Cu, G₀W₀ from r²SCAN with the basis correction and the self-energy's diagonal alone missed 26 measured band gaps by 0.3 eV on average (by 14% in the median) and by 0.8 at worst, and was too wide in 6 and too narrow in 20. It lay from 0.19 eV below to 0.78 eV above the 14 measured optical gaps, which excitons can lower, and differed from them by 7% in the median. Spin–orbit coupling was included in those tests."}, "notes": ["For the gap with spin–orbit coupling, each band edge is moved as the coupling moves it in r²SCAN.", "Excitons absorb light below this gap: by some tens of meV in a covalent semiconductor, by up to several tenths of an eV in an oxide, and by 1 to 4 eV where molecular ions or separate groups, such as NO₂⁻ or VO₄³⁻, hold them."], "structure": {"cell": {"a": 5.307, "c": 11.192}, "sites": [["Ag", "2a", 0, 0, 0], ["Cu", "2b", 0, 0, 0.5], ["Al", "4d", 0, 0.5, 0.25], ["S", "8i", 0.2329, 0.2329, 0.3651]], "relaxed_in": "r²SCAN", "starting_structure": "a calculated one from the Alexandria database"}, "values": {"band_gap_eV": 2.88, "gap_type": "direct", "valence_top_at": "Γ", "conduction_bottom_at": "Γ", "least_direct_gap_eV": 2.88, "numerical_error_eV": 0.25, "quasiparticle_weight_at_valence_top": 0.73, "quasiparticle_weight_at_conduction_bottom": 0.8, "gap_between_the_same_states_in_r²SCAN_eV": 1.82, "gap_between_the_same_states_with_bare_exchange_eV": 10.8, "band_gap_with_spin_orbit_eV": 2.86, "least_direct_gap_with_spin_orbit_eV": 2.86}, "ground_state": {"method": "r²SCAN", "program": "dft", "energy_above_hull_meV_per_atom": 39, "band_gap_eV": 1.82, "magnetic_order": "none"}, "notes_on_the_results": {"notes": ["On 32 k-points, with the screening and the empty bands cut off at 100 eV, G₀W₀'s gap is an unconverged 2.38 eV between the final edge states. Extrapolating the mesh, from 16 and 32 points, changes that by +0.05 eV. The DFT code's own correction for the incomplete basis, taken from two further runs on that finer mesh, one without it and one with it and with the program's own choice of bands and screening cutoff, changes it by +0.46 eV. The numerical error is about ±0.25 eV, mostly from the basis. The basis's share of that error isn't measured for this crystal, but is taken as 40% of the correction, and at least 0.25 eV.", "The compact d levels of Ag and Cu converge very slowly with the basis in GW, so where they form a band edge, the gap rests on the DFT code's correction for that basis, and may be off by a few tenths of an eV.", "As is usual, this G₀W₀ takes only the self-energy's diagonal, and linearises the quasiparticle equation. The weights Z are from the runs without the basis correction.", "The DFT code gives the quasiparticle levels and their correction for the basis, and our own scripts extrapolate them in k-points and interpolate them onto a denser mesh of k-points."]}, "run_times": {"this_property": ["G₀W₀@r²SCAN quasiparticle energies with their ground state, 2 runs (8 atoms, 392 bands, 100 eV screening cutoff): 19 s (16 k-points) and 32 s (32 k-points) on 4 vCPUs (Intel Xeon).", "r²SCAN single point with band energies (8 atoms, 75 k-points, bands at 6 k-points): 7 s on 4 vCPUs (Intel Xeon Platinum 8259CL).", "G₀W₀@r²SCAN quasiparticle energies without the basis correction, with their ground state (8 atoms, 32 k-points, 392 bands, 100 eV screening cutoff): 15 s on 4 vCPUs (Intel Xeon).", "G₀W₀@r²SCAN quasiparticle energies with the basis correction, with their ground state (8 atoms, 32 k-points, 241 bands, 101 eV screening cutoff): 14 s on 4 vCPUs (Intel Xeon).", "r²SCAN+SOC single point with band energies (8 atoms, 75 k-points, with a search for the band edges over many further k-points): 10 s on 16 vCPUs (Intel Xeon).", "Together these used 8.5 vCPU-minutes."]}}